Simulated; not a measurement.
{"formula": "VRh5In4", "space_group": "P4/mmm", "property": "altermagnetism and spin splitting", "method": {"name": "r²SCAN", "program": "dft", "known_error": "Its classing of a given order agreed with a second analysis for all 137 antiferromagnets in our tests, so it is as sure as the calculated order and structure."}, "notes": ["In the calculated order, spins are opposed in half of the V–V pairs at 3.10 Å and in all at 4.39 Å. The real crystal's pattern can be another.", "The remaining notes are on the crystal's structure and ground state.", "r²SCAN can give a metal moments that are too large, or that the real one lacks, and can choose the wrong order."], "caution": "The crystal's structure or ground state is in some doubt; see the notes after the results.", "values": {"is_altermagnet": false, "largest_spin_moment_within_a_sphere_μB": 1.25}, "structure": {"cell": {"a": 3.104, "c": 16.574}, "sites": [["V", "1a", 0, 0, 0], ["Rh", "1d", 0.5, 0.5, 0.5], ["Rh", "2h", 0.5, 0.5, 0.0853], ["Rh", "2h", 0.5, 0.5, 0.2944], ["In", "2g", 0, 0, 0.1925], ["In", "2g", 0, 0, 0.3976]], "relaxed_in": "r²SCAN", "starting_structure": "a calculated one from the Alexandria database"}, "ground_state": {"method": "r²SCAN", "program": "dft", "energy_above_hull_meV_per_atom": 25, "magnetic_order": "antiferromagnetic"}, "notes_on_the_results": {"notes": ["It isn't an altermagnet, since a translation takes one spin's atoms to the other's, which makes the two spins' bands the same at every k-point. None of the orders that were searched is one.", "The remaining notes are on the crystal's structure and ground state.", "In its magnetic order, a distortion strains the crystal by up to 0.3%, which is averaged out in the structure that is given."]}}